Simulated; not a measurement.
{"formula": "Sr4Ir3C5", "space_group": "C2/m", "property": "electric field gradients and quadrupole couplings", "method": {"name": "r²SCAN", "program": "dft", "known_error": "These runs use's own PAW data, which differ from the ground state's."}, "notes": ["The gradients are for atoms at rest. Vzz is the tensor's principal value of largest size. A coupling is the size of eQVzz/h, for the isotope's tabulated quadrupole moment Q (Stone, IAEA, INDC(NDS)-0833, 2021). A site's number counts its element's sites in the structure's order.", "Spin–orbit coupling is left out, which can move the gradients at and beside Ir. In our tests it moved some heavy elements' by next to nothing, and Bi's in Bi₂Se₃ by over half."], "caution": "Some of these results are doubtful; see the notes after them.", "structure": {"cell": {"a": 11.727, "b": 4.011, "c": 10.488, "beta": 111.53}, "sites": [["Sr", "4i", 0.0997, 0, 0.3991], ["Sr", "4i", 0.2537, 0, 0.8377], ["Ir", "2a", 0, 0, 0], ["Ir", "4i", 0.4573, 0, 0.1659], ["C", "2b", 0, 0.5, 0], ["C", "4i", 0.3303, 0, 0.3919], ["C", "4i", 0.3937, 0, 0.314]], "relaxed_in": "r²SCAN", "starting_structure": "a calculated one from the Alexandria database"}, "values": {"sites": {"Sr1": {"Vzz_1e21_V_per_m2": 6.2, "asymmetry": 0.71, "isotope": "87Sr", "quadrupole_coupling_size_MHz": 45.7, "highest_NQR_line_MHz": 7.3}, "Sr2": {"Vzz_1e21_V_per_m2": -7.49, "asymmetry": 0.69, "isotope": "87Sr", "quadrupole_coupling_size_MHz": 55.2, "highest_NQR_line_MHz": 8.84}, "Ir1": {"Vzz_1e21_V_per_m2": 33.6, "asymmetry": 0.96, "Vzz_axis": "at 90° to its shortest bond (to C)", "isotope": "191Ir", "quadrupole_coupling_size_MHz": 664, "highest_NQR_line_MHz": 379}, "Ir2": {"Vzz_1e21_V_per_m2": -64.8, "asymmetry": 0.38, "Vzz_axis": "towards a neighbouring C", "isotope": "191Ir", "quadrupole_coupling_size_MHz": 1279, "highest_NQR_line_MHz": 655}, "C1": {"Vzz_1e21_V_per_m2": 3.95, "asymmetry": 0.49}, "C2": {"Vzz_1e21_V_per_m2": -4.61, "asymmetry": 0.08}, "C3": {"Vzz_1e21_V_per_m2": -5.53, "asymmetry": 0.03}}}, "ground_state": {"method": "r²SCAN", "program": "dft", "energy_above_hull_meV_per_atom": 23, "magnetic_order": "none"}, "notes_on_the_results": {"notes": ["By Löwdin's projections in the DFT code, Ir1's d orbitals hold 7.89 electrons, and dxy + dx²−y² − (dxz + dyz)/2 − dz² is −0.42, with z along the axis of Vzz; Ir2's d orbitals hold 7.96 electrons, and dxy + dx²−y² − (dxz + dyz)/2 − dz² is +0.61, with z along the axis of Vzz. These counts move charge from anions to cations, so they compare only between sites with like neighbours, and to about 0.03 electron. A positive imbalance makes Vzz more positive, but uneven p orbitals, which aren't counted, often outweigh it.", "The gradient at Ir1 and Ir2 is less sure than the known error says.", "At Sr1, Sr2, C1, C2 and C3, a coarser mesh of k-points may change the gradient by up to a quarter, or by 0.04 × 10²¹ V/m² where it is small.", "Where the asymmetry is near 1, Vzz's sign and axis say little."]}, "run_times": {"this_property": ["r²SCAN single point with electric field gradients (12 atoms, 960 k-points): 51 s on 4 vCPUs (Intel Xeon).", "r²SCAN single point with electric field gradients on a coarser k-mesh as a check (12 atoms, 384 k-points): 66 s on 4 vCPUs (Intel Xeon).", "r²SCAN single point (12 atoms, 384 k-points): 15 s on 16 vCPUs (AMD EPYC).", "Together these used 12 vCPU-minutes."]}}